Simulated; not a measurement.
{"formula": "Tl2USe2S2", "space_group": "Immm", "property": "refractive index and optical absorption", "method": {"name": "r²SCAN with spin–orbit coupling, by independent particles, with the shift that would give HSE06's gap without the coupling, and without excitons, local fields or phonons", "program": "dft", "known_error": "In our tests it missed 15 measured gaps of compounds of Tl, Pb or Bi by 0.4 eV on average, mostly too low, and eight refractive indices were 4% too high."}, "notes": ["Each transition is smeared by 0.1 eV, which limits how well an onset is placed.", "The remaining notes are on the crystal's structure and ground state.", "The ground state's two gaps alone don't show whether spin–orbit coupling has inverted the bands.", "With spin–orbit coupling a gap in r²SCAN+rVV10 is usually too narrow, unless the bands are inverted, so it needn't be nearer the real one than the gap without."], "caution": "Some of these results are doubtful; see the notes after them.", "values": {"refractive_index_at_long_wavelengths": 3.93, "electronic_permittivity": 15.4, "refractive_index_at_589_nm": 3.03, "refractive_index_at_589_nm_by_polarisation": {"along a": 3.09, "along b": 2.7, "along c": 3.29}, "birefringence_at_long_wavelengths": 0.807, "birefringence_at_589_nm": 0.586, "abbe_number": null, "onset_of_direct_absorption_at_1_per_μm_eV": 0.81, "onset_above_band_gap_eV": 0.4, "onset_of_direct_absorption_at_10_per_μm_eV": 0.88, "direct_absorption_at_589_nm_per_μm": 29, "efficiency_of_an_ideal_solar_cell_0.5_μm_thick_by_direct_absorption_percent": 8.2}, "structure": {"cell": {"a": 4.064, "b": 6.683, "c": 14.257}, "sites": [["Tl", "4i", 0, 0, 0.3442], ["U", "2b", 0, 0.5, 0.5], ["Se", "4j", 0.5, 0, 0.1842], ["S", "4g", 0, 0.2419, 0]], "relaxed_in": "r²SCAN+rVV10", "starting_structure": "a calculated one from the Alexandria database"}, "ground_state": {"method": "r²SCAN+rVV10", "program": "dft", "energy_above_hull_meV_per_atom": 129, "magnetic_order": "none"}, "notes_on_the_results": {"notes": ["Every transition is moved up by 0.38 eV, which without the coupling would make the least direct gap 0.96 eV, as in HSE06. The coupling narrows r²SCAN's least direct gap by 0.15 eV, to 0.44 eV, which the shift makes 0.81 eV. It narrows r²SCAN's band gap by 0.22 eV, and the same change turns the 0.64 eV in HSE06 into 0.42 eV.", "Up to 8 eV, the mean ε₂, smoothed by 0.1 eV, has peaks of 14 at 1.0 eV, 9.7 at 1.9 eV and 11 at 4.6 eV.", "Light of 589 nm lies above the direct gap, so the index there is the real part of a complex one, which we haven't tested and which can change fast with the wavelength. The mean index doesn't rise from 656 nm to 486, where it is 3.23 and 2.77, so it has no Abbe number.", "Sunlight (AM1.5G) offers 66.8 mA/cm² above the band gap of 0.42 eV, of which a film 500 nm thick on a mirror, with no reflection at its front, absorbs 53.6 by direct transitions. With only the radiative loss of a perfect absorber with that gap, a film's efficiency would be 8.2%.", "Without the coupling, by the same functional and shift, absorption would reach 1 per μm at 0.96 eV, which is 0.32 eV above its band gap of 0.64 eV; at 589 nm the absorption would be 31 per μm and the index 3.25; a film's efficiency would be 16.7%.", "With an empty 5f shell, the real absorption can begin far under HSE06's gap. UO₃'s begins about 1 eV under it (Wei et al., Chem. Sci. 16, 6744, 2025), and uranyl salts absorb from 2.5 eV (Skrodzki et al., Sci. Rep. 8, 11629, 2018), though our HSE06 gives UO₂F₂ a gap of 5.0 eV. r²SCAN misplaces the f levels of uranium, so the transitions from or to them are unreliable.", "The remaining notes are on the crystal's structure and ground state.", "In r²SCAN+rVV10, a gap as narrow as this crystal's is often half the real one, or less."]}, "run_times": {"this_property": ["r²SCAN single point, 2 runs (7 atoms): 12 s (48 k-points) and 15 s (192 k-points) on 4 vCPUs (Intel Xeon).", "r²SCAN single point with band energies, 4 runs (7 atoms, 135 k-points): from 15 s (bands at 37 k-points) to 34 s (bands at 138 k-points) on 4 vCPUs (Intel Xeon), summing to 85 s.", "HSE06 single point with band energies, 2 runs (7 atoms, 80 k-points): 2.3 min (bands at 5 k-points) and 2.5 min (bands at 8 k-points) on 16 vCPUs (Intel Xeon).", "HSE06 single point (7 atoms, 80 k-points): 53 s on 16 vCPUs (Intel Xeon).", "r²SCAN+SOC single point with band energies (7 atoms, 80 k-points, with a search for the band edges over many further k-points): 19 s on 16 vCPUs (Intel Xeon).", "r²SCAN+SOC ground state and band symmetries (7 atoms, 6×6×6 k-mesh): 44 s on 16 vCPUs (Intel Xeon).", "r²SCAN+SOC single point with independent-particle optics (7 atoms, 243 k-points, 6,561-point k-mesh for the optics, 96 empty bands): 38 min on 32 vCPUs (Intel Xeon).", "r²SCAN single point with independent-particle optics (7 atoms, 243 k-points, 6,561-point k-mesh for the optics, 90 bands): 61 s on 16 vCPUs (Intel Xeon).", "r²SCAN single point with independent-particle optics (7 atoms, 200 k-points, 100-point k-mesh for the optics, 90 bands, k·p interpolation between the k-points): 81 s on 4 vCPUs (Intel Xeon).", "Together these used 23 vCPU-hours."]}}